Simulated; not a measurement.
{"formula": "AgWAsO6", "space_group": "P-31c", "property": "lattice thermal conductivity", "of": {"temperature_K": 300}, "method": {"name": "harmonic phonons by finite displacements in r²SCAN", "program": "Our DFT code for the forces and phonopy 4.13 for the interpolation, with our own scripts for the force constants and sums", "known_error": "In our tests of r²SCAN, 11 of 136 crystals with a measured structure had an imaginary mode, and in 7 crystals whose lowest mode was at 20i to 73i cm⁻¹, VASP's lay within 9 cm⁻¹ of it."}, "notes": ["The values leave out spin–orbit coupling.", "The remaining notes are on the crystal's structure and ground state.", "r²SCAN puts Cu's and Ag's filled d levels too high, so such a compound's gap is typically 0.8 to 1.5 eV too narrow, and can close."], "caution": "Some of these results are doubtful; see the notes after them.", "values": {"conductivity_W_per_m_K": null}, "structure": {"cell": {"a": 5.051, "c": 10.262}, "sites": [["Ag", "2b", 0, 0, 0], ["W", "2c", "1/3", "2/3", 0.25], ["As", "2d", "2/3", "1/3", 0.25], ["O", "12i", 0.0123, 0.3911, 0.6485]], "relaxed_in": "r²SCAN", "starting_structure": "a calculated one from the Alexandria database"}, "ground_state": {"method": "r²SCAN", "program": "our DFT code", "energy_above_hull_meV_per_atom": 100, "magnetic_order": "none"}, "notes_on_the_results": {"notes": ["No conductivity was calculated, since the Boltzmann equation needs every phonon to be real.", "There are imaginary modes at 4 of the 4 wavevectors that were calculated. The lowest calculated mode is 71i cm⁻¹ at Γ. It has 49% of its kinetic energy on As, 32% on W and 16% on O, and moves the atoms mostly along c. As moves furthest. So the crystal would distort at 0 K, unless zero-point motion prevents it. Heat can make such a structure stable, which harmonic phonons can't show."]}, "run_times": {"this_property": ["Our DFT code, r²SCAN single point (18 atoms, 256 k-points): 14 s on 4 vCPUs (AMD EPYC).", "Our DFT code, r²SCAN single point, 47 runs: from 18 s (18 atoms, 256 k-points) to 78 s (36 atoms, 128 k-points) on 16 vCPUs, summing to 34 min.", "Our DFT code, r²SCAN DFPT permittivity and Born charges with their ground state (18 atoms, 256 k-points, further k-points of its own for the field's response): 65 s on 16 vCPUs (AMD EPYC).", "phonopy, phonon spectrum and thermal properties from given force constants (18 atoms): 5 s on 4 vCPUs (AMD EPYC).", "phonopy, phonon density of states from given force constants (18 atoms): 3 s on 4 vCPUs (AMD EPYC).", "Together these used 9.3 vCPU-hours."]}}